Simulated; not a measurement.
{"formula": "RuSb", "space_group": "Pnma", "property": "relaxed structure and formation energy", "method": {"name": "r²SCAN", "program": "dft", "known_error": "On compounds other than oxides and halides in our tests, it missed measured formation enthalpies by 0.06 eV per atom and volumes by 1.6% on average."}, "notes": ["A learned potential took the relaxation's first steps, and DFT finished it. No distortion of lower symmetry was looked for, except any that an order of spins or orbitals brings, so the crystal may be unstable against one.", "The values with spin–orbit coupling rest on a further run, with no atom moved. All the others leave it out.", "The hull is built from a list of measured and predicted phases of these elements, in the same method. Most of those were relaxed by a learned potential and then loosely by DFT, which in a few left the potential's cell as it was.", "In our tests the cohesive energies of 22 transition metals missed by 0.4 eV per atom on average, and a compound carries its elements' errors in proportion.", "The states at the Fermi level are averaged over about 0.1 eV.", "The formation energy is relative to hcp Ru and rhombohedral Sb."], "values": {"formation_energy_eV_per_atom": -0.149, "energy_above_hull_meV_per_atom": 65, "cohesive_energy_eV_per_atom": 4.57, "band_gap_eV": 0.0, "states_at_fermi_level_per_eV_per_atom": 0.94, "unenhanced_sommerfeld_coefficient_mJ_per_K2_per_mol_of_atoms": 2.21, "density_g_per_cm3": 10.0, "volume_Å3_per_atom": 18.5, "magnetic_order": "none", "formation_energy_with_spin_orbit_eV_per_atom": -0.143, "band_gap_with_spin_orbit_eV": 0.0, "states_at_fermi_level_with_spin_orbit_per_eV_per_atom": 0.94, "dimensions_of_bonding": 3, "is_polar": false, "nearest_neighbours_Å": {"Ru–Sb": 2.62}, "neighbours": {"Ru": "6 Sb at 2.62 to 2.73 Å and 4 Ru (2 at 3.00 and 2 at 3.34 Å)", "Sb": "6 Ru at 2.62 to 2.73 Å and 2 Sb at 3.22 Å"}, "lowest_mixture_of_other_formulas": [{"formula": "RuSb2", "space_group": "Pnnm", "share_of_atoms": 0.75, "formation_energy_eV_per_atom": -0.286, "structure_is_from": "the Materials Project"}, {"formula": "Ru", "share_of_atoms": 0.25}], "energy_above_that_mixture_meV_per_atom": 65}, "measured": ["Measured at an unlisted temperature: a = 5.961 Å, b = 3.702 Å and c = 6.580 Å (Acta Chemica Scandinavica A 31, 249, 1977; COD 9009912). The relaxed volume is 1.9% larger. In the measured cell, the relaxed fractional coordinates put every atom within 0.03 Å of its measured place.", "The measured superconducting critical temperature is 1.2 K (quoted by Koch et al., arXiv:2208.09523, 2022).", "Measured: band gap 0 eV (a metal, no gap).", "Measured: volume 18.15 Å³/atom (diffraction)."], "structure": {"cell": {"a": 5.885, "b": 3.807, "c": 6.607}, "sites": [["Ru", "4c", 0.0049, 0.25, 0.2077], ["Sb", "4c", 0.2008, 0.25, 0.5818]], "relaxed_in": "r²SCAN", "before_relaxation": {"source": "a measured one from the Crystallography Open Database", "space_group": "Pnma", "cell": {"a": 5.961, "b": 3.702, "c": 6.58}, "sites": [["Ru", "4c", 0.0053, 0.25, 0.2037], ["Sb", "4c", 0.1992, 0.25, 0.5808]]}}, "notes_on_the_results": {"notes": ["Learned potentials relaxed some other structures of this formula and put them higher, and DFT didn't calculate them. The nearest is in space group P6_3/mmc, and is estimated to lie about 60 meV per atom higher.", "The relaxed crystal is itself among the listed phases, one from the Materials Project, and the Materials Project or the COD lists a sample in its space group.", "No lower state came from starting with parallel or opposed spins."]}, "run_times": {"relaxation_and_ground_state": ["r²SCAN single point, 10 runs (8 atoms): from 11 s (250 k-points, light settings) to 2.2 min (224 k-points, spin-polarised, light settings) on 4 vCPUs (Intel Xeon), summing to 11 min.", "r²SCAN single point, 2 runs (16 atoms, spin-polarised, light settings): 37 s (112 k-points) and 43 s (5×5×5 k-mesh) on 16 vCPUs (AMD EPYC).", "r²SCAN relaxation, 2 runs (8 atoms, 240 k-points, spin-polarised, 8 steps): 1.9 to 2.3 min each on 16 vCPUs (AMD EPYC).", "r²SCAN single point with band energies (8 atoms, 300 k-points, bands at 256 k-points): 14 s on 16 vCPUs (AMD EPYC).", "r²SCAN single point with density of states (8 atoms, 128 k-points, 1,024-point k-mesh for the density of states): 18 s on 4 vCPUs (AMD EPYC).", "r²SCAN+SOC single point with density of states (8 atoms, 128 k-points, 1,024-point k-mesh for the density of states): 58 s on 16 vCPUs (AMD EPYC).", "Together these used 2.6 vCPU-hours."]}}